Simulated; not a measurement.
{"formula": "Ni2ScSnO6", "space_group": "R3", "property": "band gap", "method": {"name": "HSE06, without phonons or spin–orbit coupling", "program": "dft", "known_error": "In our tests HSE06 and r²SCAN disagreed on which magnets are half-metals, as on Co₂MnSi and Co₂FeSi, and we have no test of one spin's gap against measurement."}, "notes": ["HSE06 exaggerates a metal's splitting of the spins, and can make a half-metal of one that really has no such gap, or no moments.", "The calculation keeps the crystal's symmetry, so it could miss a gap that needs orbitals or charges to order, or atoms to pair.", "The remaining notes are on the crystal's structure and ground state.", "r²SCAN+U can choose the wrong magnetic order, or give one to a crystal that really has none."], "caution": "The crystal's structure or ground state is in some doubt; see the notes after the results.", "structure": {"cell": {"a": 5.157, "c": 13.945}, "sites": [["Ni", "3a", 0, 0, 0], ["Ni", "3a", 0, 0, 0.4976], ["Sc", "3a", 0, 0, 0.2041], ["Sn", "3a", 0, 0, 0.7002], ["O", "9b", 0.0111, 0.3079, 0.0947], ["O", "9b", 0.0201, 0.7104, 0.5967]], "relaxed_in": "r²SCAN+U (U = 2.4 eV on Ni)", "starting_structure": "a calculated one from the Alexandria database"}, "values": {"band_gap_eV": 0.0, "gap_of_one_spin_eV": 5.02, "sizes_of_the_largest_moments_within_atomic_spheres_μB": {"Ni": 1.51}}, "ground_state": {"method": "r²SCAN+U", "program": "dft", "energy_above_hull_meV_per_atom": 59, "band_gap_eV": 0.0, "band_gap_with_spin_orbit_eV": 0.0, "magnetic_order": "ferromagnetic", "kind_of_order_is_decided_in_this_method": false}, "notes_on_the_results": {"notes": ["It is a half-metal in HSE06: the minority spin has a gap of 5.02 eV, with the Fermi level about 1.4 eV above the gap's lower edge.", "In r²SCAN+U it is a half-metal too.", "The remaining notes are on the crystal's structure and ground state.", "The magnetic order is undecided, since the lowest states are too close to rank with confidence.", "The gap depends on the order: in r²SCAN+U and on the same k-points, another state, with opposed spins and no net moment, has a gap of 0.53 eV.", "The Ni ions lie on a symmetry axis and, by a rough count from the net moment, may have their d level partly filled, and no run started from a Jahn–Teller distortion that alternates from ion to ion. So r²SCAN+U could have missed a gap that needs such a distortion, or an order of the orbitals or charges.", "The crystal comes out as a metal with its U, which suits insulators: a U favours moments, and an order of charges or orbitals that would open a gap can be missed."]}, "run_times": {"this_property": ["HSE06 single point with band energies, 2 runs (10 atoms, 196 k-points, bands at 5 k-points, spin-polarised): 82 to 95 s each on 16 vCPUs (AMD EPYC).", "PBEsol+U single point, 2 runs (10 atoms, 3×3×3 k-mesh, spin-polarised): 7 s each on 4 vCPUs (AMD EPYC).", "PBEsol+U search for the lowest filling of the orbitals (10 atoms, 3×3×3 k-mesh, spin-polarised, light settings): 14 s on 4 vCPUs (AMD EPYC).", "Together these used 49 vCPU-minutes."]}}